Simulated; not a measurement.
{"material": "AlN with Li on 4.17% of the cation sites and V on 4.17% of the cation sites, stress-free", "series": ["AlN with 2 Li on cation sites and 2 X on cation sites, in a cell of 48 formula units, stress-free: the element X changes", "AlN with n Li on cation sites and n V on cation sites, in a cell of 48 formula units, stress-free: the number n changes"], "method": "Plane-wave PAW DFT in our DFT code, with static nuclei, in a neutral periodic cell of 48 formula units, Al44Li2V2N48. Structures were searched with the learned potential PET-MAD, which also proposed the steps, and relaxed on r²SCAN+rVV10's forces at the k-point (¼, ¼, ¼). Values in r²SCAN, PBEsol and LDA are each relaxed again in that functional, on its own lattice, and HSE06's are single points on the r²SCAN+rVV10 structures. Energies, gaps and charges are taken on four k-points that include Γ, after a search for lower electronic states, which also tries spin in the main method, and in the others if the gap is narrow. A gap is between the last filled and the first empty level there, a defect's included. The smooth cutoff is centred at 570 eV, or 510 eV in HSE06. The cell's size and c/a are free, and it keeps its hexagonal shape. The cations are in one fixed quasi-random arrangement. Coordinations are Hoppe's effective ones, with their weighted bond lengths. The dopants' and vacancies' sites aren't searched again in the reversed state, so it can differ in energy. Uniform reversal is a climbing elastic band on which the columns of atoms along c are held in step. The atoms are otherwise free. A barrier is its top over the starting state. That top wasn't tested for a second unstable direction, so a lower way may lie beside it. The polarisation is half the charge that a reversal moves along c, by Berry phases. Those phases, and the images' and the reversed state's energies, are at (¼, ¼, ¼). The steepest slope is the field along c at which the band's own path would run downhill throughout. Nothing is relaxed in a field, so it only estimates the intrinsic coercive field. Real films switch by nuclei and moving walls, at lower fields. The free path holds no atoms, and its barrier depends on the cell's size. It was searched with PET-MAD, on which its way between the saddles rests. The other methods have only the saddle that is highest in the main one.", "known_errors": ["The checks against measurements give mean differences, for r²SCAN+rVV10 unless another method is named. Our marks were set beforehand. A value's is in brackets, and changes between compositions or stresses have to be within 50% of their size, with 80% going the right way.", "The polarisation, against the remanent one of AlScN, AlBN, AlYN, AlGdN, GaScN and ZnMgO films: 7% off on 15 values (mark 10%); the changes are 37% off; 6 of 6 go the right way. This met our marks.", "The steepest slope of a uniform reversal's energy against its polarisation, in stress-free cells, against alloy films' coercive fields: 4.0 times as large on 9 values (mark 50%). This missed our marks. In clamped AlScN it's 6 times. Films switch by nuclei and moving walls.", "That slope's relative changes, against those of coercive fields: the changes are 39% off; 12 of 14 go the right way. This met our marks.", "Barriers have no measured values. Other dopants weren't checked, nor the effects of vacancies.", "VASP's r²SCAN+rVV10 differs by 1% on 6 barriers (of 228 meV per formula unit on average).", "In undoped crystals, on 24 barriers (of 409 meV per formula unit on average), the differences from the RPA are 3% for r²SCAN+rVV10, 4% for r²SCAN, 8% for PBEsol, 4% for LDA and 2% for HSE06.", "The free path is searched twice, the second time harder, and the lower sound one is kept. ", "Our DFT code warns that the Berry phases' mesh is coarse, but 2×2×4 k-points changed 7 polarisations by 0.2% at most.", "Another quasi-random arrangement of the dopants changed 12 uniform barriers by 4% on average, and 19 meV per formula unit at most."], "starting_state": {"r²SCAN+rVV10": {"a_A": 3.115, "c_A": 4.969, "c_over_a": 1.595, "mean_u": 0.3826, "least_and_most_buckling_of_a_column_A": [0.48, 0.65], "volume_per_cation_site_A3": 20.87, "by_element": {"Al": {"coordination": 3.9, "bond_A": 1.886, "bader_charge_e": 2.5}, "Li": {"coordination": 3.9, "bond_A": 2.03, "bader_charge_e": 0.87}, "V": {"coordination": 3.9, "bond_A": 1.82, "bader_charge_e": 2.02}, "N": {"coordination": 3.9, "bond_A": 1.887, "bader_charge_e": -2.41}}}, "gap_eV": {"r²SCAN+rVV10": 1.26, "HSE06": 2.24}}, "uniform_reversal": {"by the layered hexagonal structure": {"motion": "Each buckled layer flattens, and buckles the other way.", "barrier_meV_per_formula_unit": {"r²SCAN+rVV10": 167.9, "r²SCAN": 176.8, "PBEsol": 138.4, "LDA": 134.8, "HSE06": 169.2}, "polarisation_uC_per_cm2": {"r²SCAN+rVV10": 133.8, "r²SCAN": 133.6, "PBEsol": 132.5, "LDA": 134.6}, "steepest_slope_as_a_field_there_and_back_MV_per_cm": {"r²SCAN+rVV10": [24.7, 23.0], "r²SCAN": [25.8, 23.9], "PBEsol": [21.0, 19.4], "LDA": [21.0, 19.3]}, "reversed_state's_energy_meV_per_formula_unit": {"r²SCAN+rVV10": 5.0, "r²SCAN": 5.0, "PBEsol": 4.6, "LDA": 4.6}, "r²SCAN+rVV10": {"anions'_mean_travel_against_the_cations_A": 1.165, "effective_charge_of_an_anion_over_that_travel_e": -2.99, "images": {"charge_switched_uC_per_cm2": [0.0, 8.6, 20.5, 38.0, 62.7, 94.5, 136.0, 169.2, 201.9, 228.0, 246.5, 259.0, 267.6], "energy_meV_per_formula_unit": [0.0, 15.3, 53.0, 104.4, 150.3, 167.9, 159.7, 164.3, 148.9, 106.1, 56.6, 19.5, 5.0], "largest_force_left_eV_per_A": 0.07}}, "top": {"r²SCAN+rVV10": {"a_A": 3.263, "c_A": 4.272, "c_over_a": 1.309, "mean_u": 0.4673, "least_and_most_buckling_of_a_column_A": [0.12, 0.16], "volume_per_cation_site_A3": 19.7, "by_element": {"Al": {"coordination": 4.3, "bond_A": 1.92, "bader_charge_e": 2.52}, "Li": {"coordination": 4.2, "bond_A": 2.017, "bader_charge_e": 0.87}, "V": {"coordination": 4.2, "bond_A": 1.867, "bader_charge_e": 2.04}, "N": {"coordination": 4.3, "bond_A": 1.921, "bader_charge_e": -2.43}}}, "gap_eV": {"r²SCAN+rVV10": 0.6, "HSE06": 1.48}}}}, "lowest_free_path_found": {"search": "PET-MAD relaxed 10 paths, towards 1 reversed state. The one that was kept, by its r²SCAN+rVV10 top, began as the route by the layered hexagonal structure, taken by single columns. It has 21 high summits in PET-MAD, of which r²SCAN+rVV10 refined 1.", "barrier_meV_per_formula_unit": {"r²SCAN+rVV10": 83.1, "r²SCAN": 79.1, "PBEsol": 81.5, "LDA": 84.7, "HSE06": 78.9}, "r²SCAN+rVV10": {"barrier_eV_per_cell": 3.99, "barrier_over_the_lowest_uniform_one": 0.49, "columns_at_the_top": {"under a fifth of the way": 15, "on their way": 1, "over four fifths of the way": 8}}, "top": {"r²SCAN+rVV10": {"a_A": 3.122, "c_A": 5.052, "c_over_a": 1.618, "mean_u": 0.4642, "least_and_most_buckling_of_a_column_A": [-0.65, 0.68], "volume_per_cation_site_A3": 21.32, "by_element": {"Al": {"coordination": 3.9, "bond_A": 1.882, "bader_charge_e": 2.5}, "Li": {"coordination": 3.8, "bond_A": 2.001, "bader_charge_e": 0.87}, "V": {"coordination": 4.0, "bond_A": 1.815, "bader_charge_e": 2.02}, "N": {"coordination": 3.9, "bond_A": 1.882, "bader_charge_e": -2.41}}}, "gap_eV": {"r²SCAN+rVV10": 1.06, "HSE06": 2.04}}}, "changes": {"from": "AlN, stress-free", "the barrier to uniform reversal by the layered hexagonal structure, in meV per formula unit": {"r²SCAN+rVV10": -58.3, "r²SCAN": -58.0, "PBEsol": -56.1, "LDA": -59.3, "HSE06": -54.4, "methods_agree_on_the_sign": "yes"}, "the barrier on the lowest free path found, in meV per formula unit": {"r²SCAN+rVV10": -11.9, "r²SCAN": -12.3, "PBEsol": -11.0, "LDA": -11.3, "HSE06": -13.1, "methods_agree_on_the_sign": "yes"}, "the polarisation that reverses by the layered hexagonal structure, in μC/cm²": {"r²SCAN+rVV10": -1.2, "r²SCAN": -1.1, "PBEsol": -1.3, "LDA": -1.4, "methods_agree_on_the_sign": "yes"}}, "r²SCAN+rVV10_structure_at_the_top_by_the_layered_hexagonal_structure": {"cell_A": [[9.79, 0.0, 0.0], [0.0, 11.304, 0.0], [0.0, 0.0, 8.544]], "fractional_positions": {"Al": "0.0039 0.9995 0.9789; 0.1694 0.2470 0.9802; 0.0002 0.1665 0.2285; 0.1681 0.4150 0.2225; 0.9988 0.9999 0.4790; 0.1675 0.2475 0.4775; 0.9997 0.1674 0.7291; 0.1636 0.4141 0.7338; 0.0000 0.4996 0.9819; 0.1655 0.7543 0.9809; 0.0024 0.6653 0.2286; 0.1711 0.9207 0.2442; 0.9957 0.5004 0.4759; 0.1631 0.7508 0.4772; 0.0021 0.6650 0.7295; 0.1686 0.9184 0.7146; 0.3321 0.0004 0.9683; 0.4974 0.2498 0.9637; 0.3367 0.1640 0.2412; 0.4959 0.4136 0.2139; 0.5002 0.2507 0.4946; 0.3339 0.1637 0.7172; 0.3353 0.4986 0.9731; 0.5008 0.7537 0.9703; 0.3315 0.6641 0.2202; 0.4962 0.9221 0.2418; 0.5036 0.7500 0.4863; 0.3315 0.6689 0.7366; 0.4976 0.9205 0.7166; 0.6638 0.9995 0.9797; 0.8331 0.2476 0.9804; 0.6632 0.1677 0.2269; 0.8335 0.4150 0.2248; 0.6675 0.9999 0.4783; 0.8317 0.2493 0.4773; 0.6670 0.1659 0.7309; 0.8359 0.4151 0.7334; 0.6639 0.4991 0.9558; 0.8349 0.7515 0.9715; 0.8329 0.9207 0.2257; 0.6664 0.4990 0.5010; 0.8344 0.7526 0.4855; 0.6689 0.6686 0.7344; 0.8341 0.9202 0.7328", "Li": "0.3334 0.0010 0.4869; 0.5008 0.4141 0.7425", "V": "0.3352 0.4993 0.4859; 0.6666 0.6641 0.2235", "N": "0.0015 0.0000 0.2124; 0.1669 0.2503 0.2150; 0.9984 0.1675 0.4611; 0.1698 0.4207 0.4604; 0.9975 0.0018 0.7128; 0.1635 0.2519 0.7095; 0.0007 0.1671 0.9637; 0.1670 0.4173 0.9632; 0.0011 0.4989 0.2149; 0.1679 0.7501 0.2158; 0.9964 0.6658 0.4600; 0.1570 0.9119 0.4689; 0.0003 0.4989 0.7100; 0.1671 0.7466 0.7094; 0.0001 0.6661 0.9651; 0.1637 0.9145 0.9558; 0.3334 0.9998 0.2012; 0.4997 0.2498 0.2070; 0.3347 0.1772 0.4673; 0.4985 0.4228 0.4517; 0.3329 0.9986 0.7269; 0.5025 0.2438 0.7178; 0.3313 0.1684 0.9573; 0.4998 0.4194 0.9761; 0.3304 0.5003 0.2148; 0.5038 0.7459 0.2118; 0.3363 0.6625 0.4577; 0.5096 0.9094 0.4659; 0.3240 0.5049 0.7056; 0.5003 0.7462 0.7134; 0.3337 0.6671 0.9657; 0.5022 0.9146 0.9586; 0.6651 0.0003 0.2129; 0.8326 0.2500 0.2123; 0.6664 0.1674 0.4613; 0.8289 0.4174 0.4572; 0.6695 0.9994 0.7122; 0.8338 0.2513 0.7128; 0.6682 0.1655 0.9637; 0.8333 0.4170 0.9680; 0.6667 0.5068 0.2073; 0.8296 0.7464 0.2101; 0.6692 0.6647 0.4576; 0.8333 0.9152 0.4576; 0.6776 0.5062 0.7195; 0.8348 0.7516 0.7157; 0.6673 0.6686 0.9657; 0.8339 0.9163 0.9678"}}, "run_times": ["one route's r²SCAN+rVV10 relaxations and elastic bands in our DFT code, with starts and steps from PET-MAD (96 atoms): 1,494 s on 8 vCPUs (Intel Xeon).", "a search for paths with PET-MAD, and its r²SCAN+rVV10 saddles in our DFT code, 2 runs (96 atoms): 2,016 to 4,965 s each on 16 vCPUs (AMD EPYC).", "r²SCAN+rVV10 single points in our DFT code, with a search for lower electronic states and Bader charges (96 atoms): 1,027 s on 8 vCPUs (Intel Xeon).", "the phases, bands and saddle relaxed again in r²SCAN, in our DFT code, with steps from PET-MAD (96 atoms): 666 s on 8 vCPUs (Intel Xeon).", "r²SCAN single points in our DFT code, with a search for lower electronic states (96 atoms): 898 s on 8 vCPUs (AMD EPYC).", "the phases, bands and saddle relaxed again in PBEsol, in our DFT code, with steps from PET-MAD (96 atoms): 348 s on 8 vCPUs (AMD EPYC).", "PBEsol single points in our DFT code, with a search for lower electronic states (96 atoms): 466 s on 8 vCPUs (AMD EPYC 9755).", "the phases, bands and saddle relaxed again in LDA, in our DFT code, with steps from PET-MAD (96 atoms): 299 s on 8 vCPUs (Intel Xeon).", "LDA single points in our DFT code, with a search for lower electronic states (96 atoms): 393 s on 8 vCPUs (Intel Xeon).", "HSE06 single points in our DFT code, with a search for lower electronic states (96 atoms): 102 s on one H100.", "r²SCAN+rVV10 single points in our DFT code, with a search for lower electronic states and Berry phases (96 atoms): 539 s on 8 vCPUs (AMD EPYC).", "r²SCAN single points in our DFT code, with a search for lower electronic states and Berry phases (96 atoms): 376 s on 8 vCPUs (Intel Xeon).", "PBEsol single points in our DFT code, with a search for lower electronic states and Berry phases (96 atoms): 141 s on 8 vCPUs (Intel Xeon).", "LDA single points in our DFT code, with a search for lower electronic states and Berry phases (96 atoms): 163 s on 8 vCPUs (Intel Xeon)."]}